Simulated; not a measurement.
{"formula": "NaYSnCl6", "space_group": "P-31c", "property": "spin–orbit splittings at the band edges", "method": {"name": "r²SCAN with spin–orbit coupling", "program": "dft", "known_error": "In our tests on 11 semiconductors with no atom heavier than tellurium, r²SCAN's split-off energies were typically 5% under the measured ones (in Carrier and Wei, arXiv:cond-mat/0403409), while its gaps are usually too narrow, and its spin splittings have had only one test against measurement (Sakano et al., arXiv:1205.3005)."}, "notes": ["The bands, and so the gap, were made self-consistent with spin–orbit coupling, with no atom moved.", "The crystal has an inversion, which with time reversal keeps every level twofold, so no band's spins are split.", "The remaining notes are on the crystal's structure and ground state.", "The gap of a halide in r²SCAN+rVV10 is typically 25 to 35% too narrow, by our tests."], "values": {"r²SCAN_gap_without_the_coupling_eV": 3.5, "r²SCAN_gap_with_the_coupling_eV": 3.45, "valence_top_at": "Γ", "conduction_bottom_at": "M", "valence_spin_splitting_meV": 0, "valence_spin_splitting_coefficient_α_eV_Å": 0, "conduction_spin_splitting_meV": 0, "conduction_spin_splitting_coefficient_α_eV_Å": 0}, "structure": {"cell": {"a": 6.87, "c": 12.113}, "sites": [["Na", "2c", "1/3", "2/3", 0.25], ["Y", "2d", "2/3", "1/3", 0.25], ["Sn", "2b", 0, 0, 0], ["Cl", "12i", 0.012, 0.3539, 0.6269]], "relaxed_in": "r²SCAN+rVV10", "starting_structure": "a calculated one from the Alexandria database"}, "ground_state": {"method": "r²SCAN+rVV10", "program": "dft", "energy_above_hull_meV_per_atom": 31, "magnetic_order": "none"}, "notes_on_the_results": {"notes": ["Without the coupling, neither edge is a threefold level that lies clear of the other bands, so no split-off energy is given."]}, "run_times": {"this_property": ["r²SCAN single point, 2 runs (18 atoms): 18 s (32 k-points) and 22 s (75 k-points) on 4 vCPUs (Intel Xeon).", "r²SCAN single point with band energies (18 atoms, 32 k-points, bands at 25 k-points): 8 s on 16 vCPUs (AMD EPYC).", "r²SCAN single point with band energies (18 atoms, 32 k-points, bands at 9 k-points): 22 s on 4 vCPUs (Intel Xeon).", "r²SCAN+SOC single point with band energies (18 atoms, 32 k-points, with a search for the band edges over many further k-points): 18 s on 16 vCPUs (Intel Xeon).", "Together these used 11 vCPU-minutes."]}}